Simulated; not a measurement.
{"material": "amorphous Hf₅₅Si₃₆Ta₉ oxide", "nominal_atomic_percent": {"Hf": 18.06, "O": 67.16, "Si": 11.82, "Ta": 2.96}, "how_its_cells_were_made": "The learned potential PET-MAD-S 1.6 cooled 6 melts of about 99 atoms (starting temperature 4000 to 4400 K) at 89 to 97 K/ps, with its pressure corrected to DFT's, to 45% of their starting temperature, and then to 300 K in a few ps. VASP, in r²SCAN+rVV10 without spin, then relaxed each glass's atoms and volume at 0 K. Springs kept the hot anions from pairing. So fast a quench leaves more disorder than a real glass has, and the composition may really crystallise or unmix.", "cell": "Number 1 of 6. One cell's values scatter about the glass's.", "atoms_in_the_cell": {"Hf": 18, "O": 65, "Si": 12, "Ta": 2}, "structure": {"method": "A learned potential's quench, last relaxed in r²SCAN+rVV10 by our DFT code.", "cubic_cell_side_angstrom": 10.909, "positions_angstrom": {"Hf": [[9.92, 6.67, 5.58], [4.46, 4.17, 3.69], [7.09, 2.74, 7.98], [9.54, 2.16, 5.2], [6.89, 7.38, 3.44], [9.74, 9.66, 4.09], [7.61, 10.56, 9.61], [4.82, 0.16, 7.48], [2.16, 10.54, 3.25], [3.84, 3.14, 6.49], [10.15, 10.21, 0.74], [0.45, 4.3, 10.48], [7.38, 4.38, 4.67], [7.4, 10.02, 6.23], [9.97, 3.65, 2.54], [3.24, 7.49, 2.61], [4.33, 9.99, 0.09], [10.5, 7.09, 1.79]], "O": [[9.89, 2.88, 0.54], [7.19, 2.77, 0.37], [3.17, 8.8, 9.88], [7.2, 2.41, 4.13], [3.11, 9.47, 7.26], [0.79, 0.39, 0.29], [8.41, 1.9, 9.24], [8.13, 8.99, 10.75], [3.34, 9.45, 1.88], [10.0, 7.65, 3.68], [2.85, 1.28, 6.76], [5.36, 10.3, 9.2], [2.35, 8.44, 4.33], [8.09, 3.09, 6.37], [0.85, 4.27, 3.14], [0.35, 2.24, 6.19], [5.11, 2.23, 7.8], [6.16, 0.37, 3.01], [10.48, 5.23, 1.09], [1.77, 5.55, 9.74], [9.45, 4.15, 4.5], [7.75, 8.9, 4.59], [9.01, 0.19, 5.44], [3.11, 4.37, 7.77], [6.29, 10.66, 0.53], [3.04, 5.67, 3.67], [5.42, 4.17, 5.61], [7.94, 4.2, 2.43], [6.0, 5.5, 3.52], [4.92, 7.78, 4.26], [8.58, 6.52, 9.95], [3.84, 10.48, 4.62], [2.3, 1.28, 2.22], [5.28, 3.43, 2.05], [10.0, 1.84, 3.31], [9.28, 6.24, 7.39], [0.92, 8.39, 8.47], [6.4, 5.17, 0.46], [6.04, 0.62, 5.65], [8.35, 9.31, 7.86], [1.5, 7.07, 2.01], [5.52, 9.28, 6.54], [1.11, 0.1, 4.93], [4.31, 6.57, 1.25], [10.2, 8.67, 6.04], [0.26, 9.93, 2.64], [3.38, 0.74, 10.79], [4.43, 5.61, 9.66], [8.6, 0.62, 0.37], [3.06, 6.99, 7.89], [0.81, 5.83, 5.31], [6.21, 8.8, 2.22], [6.99, 0.52, 7.8], [8.55, 10.09, 2.38], [4.52, 2.19, 4.33], [2.63, 3.76, 4.99], [8.03, 6.31, 4.88], [0.55, 0.0, 7.43], [8.13, 7.07, 1.64], [7.4, 4.61, 8.54], [1.73, 2.86, 0.06], [9.97, 4.41, 9.11], [10.57, 8.34, 0.37], [6.14, 7.49, 10.55], [9.85, 10.34, 9.49]], "Si": [[6.91, 10.24, 2.02], [7.75, 7.45, 0.07], [1.29, 0.94, 6.31], [8.6, 2.16, 10.83], [5.94, 1.4, 4.23], [1.69, 4.92, 4.32], [6.68, 3.9, 1.41], [2.57, 8.44, 8.45], [8.78, 5.46, 8.73], [2.04, 1.37, 0.6], [3.06, 5.61, 8.79], [5.24, 6.18, 0.0]], "Ta": [[10.4, 9.48, 7.93], [3.87, 8.86, 5.41]]}}, "density": {"method": "The volume that VASP's r²SCAN+rVV10 gave after the learned potential's quench.", "known_error": "It was 4% from the measured density (root mean square) in 45 oxide glasses and dense films.", "g_per_cm3": 6.33}, "thermal_conductivity": {"method": "Calculated by the harmonic theory of Allen and Feldman, in r²SCAN+rVV10 without spin, by our plane-wave PAW DFT code. That relaxed the cell's atoms again at its volume, to 0.003 eV/Å, and found its force constants by perturbation theory, at 500 eV and Γ. They were interpolated to 4×4×4 wavevectors, with the long-ranged forces of the Born charges. A mode's diffusivity sums its couplings to the others by the heat flux, and we gave that sum's delta function a Gaussian's standard deviation of 1.3 meV, which is four spacings of the lower half of the modes. The modes have Bose–Einstein statistics, and the structure is frozen at every temperature. Anharmonicity, the long free paths of sound waves, any electrons' heat and a film's interfaces are left out.", "known_error": "It usually reads low, and it failed its check on films. For about 55 bulk oxide glasses at room temperature, it gave a median 0.8 of the measured value, and 0.65 to 1.1 for eight in ten. About a quarter of those were measured as diffusivities, which we multiplied by our own heat capacities. For 19 oxide and nitride films the median was 0.8 too, but that range was 0.5 to 1.6, and it predicted the changes between one laboratory's films no better than assuming none. In–Zn and In–Ga–Zn oxides read 0.45 to 0.75, and no oxide of Hf or Zr could be checked. Other temperatures are nearly unchecked, and the cold values can be much lower still, as Si₃N₄'s was at 100 K.", "at_300_k_w_per_m_k": 0.621, "along_x_y_and_z_at_300_k_w_per_m_k": [0.616, 0.638, 0.61], "by_temperature_w_per_m_k": {"100 K": 0.319, "150 K": 0.432, "200 K": 0.515, "250 K": 0.576, "300 K": 0.621, "400 K": 0.682, "500 K": 0.719, "600 K": 0.743}}, "dielectric_response": {"method": "Perturbation theory in r²SCAN+rVV10 by our DFT code, on a shifted 2×2×2 mesh, with the ions' part from the harmonic modes at Γ. One soft mode can dominate that part in a cell.", "known_error": "These weren't themselves checked against measurements. In 356 oxide cells both constants were a median 2% above those of a method in VASP, whose static constant erred by about 25% against measured oxides. That one was 1.6 to 1.8 times too high for five of nine films with much La or Zr, and only 0.4 to 0.6 of the four highest measured constants, those of Nb₂O₅, SrTa₂O₆, LaLuO₃ and a bismuth borate.", "electronic_dielectric_constant": 3.37, "static_dielectric_constant": 11.0, "mean_born_charges_e": {"Hf": 4.68, "O": -2.13, "Si": 3.69, "Ta": 5.07}}, "run_times": ["r²SCAN+rVV10 relaxation, perturbation theory with a field and Allen–Feldman sums in our DFT code (97 atoms): 637 s on 16 vCPUs (AMD EPYC)."]}